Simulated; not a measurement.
{"formula": "RbLiBr2", "space_group": "Cmcm", "property": "Seebeck coefficient against doping and temperature", "of": {"carriers": "electrons"}, "method": {"name": "Boltzmann equation at a constant relaxation time, on r²SCAN's bands with spin–orbit coupling and without rVV10", "program": "The DFT code and BoltzTraP2 26.3.1", "known_error": "In our only tests with gaps over 1 eV in r²SCAN, on three oxides and TiCoSb, whose gaps reach 2.2 eV, it fell short of all 14 measured coefficients, typically by a third."}, "notes": ["BoltzTraP2 interpolated the bands from 384 k-points that symmetry leaves distinct, and misses further points near the edges by about 1 meV.", "Each mass is that of one parabolic band with as many electrons and the same conductivity or Seebeck coefficient.", "The values without an axis are for grains of all orientations side by side.", "While one sign of carrier conducts, the coefficient depends on how the relaxation time changes with energy, and not on its length. The second set of values has scattering in proportion to the density of states, which in doped crystals missed measurements by more, nearly always falling short, and sometimes had the wrong sign.", "The highest power factor is sought among the dopings of 10¹⁷ to 10²¹ per cm³ that give the coefficient the carriers' own sign, and leave the Fermi level within 0.5 eV of the gap.", "Doping only moves the Fermi level in the static crystal's bands, which is crude at 10²¹ per cm³. Phonon drag and polarons are left out, and whether the crystal can be so doped or so heated isn't calculated.", "The remaining notes are on the crystal's structure and ground state.", "The gap of a halide in r²SCAN+rVV10 is typically 25 to 35% too narrow, by our tests."], "caution": "Some of these results are doubtful; see the notes after them.", "values": {"net_doping_per_cm3": [1e+18, 1e+19, 1e+20, 1e+21], "seebeck_coefficient_microvolt_per_K": {"300 K": [-370, -183, -54, null], "600 K": [-460, -266, -102, null], "900 K": [-514, -318, -140, null]}, "seebeck_coefficient_with_scattering_by_density_of_states_microvolt_per_K": {"300 K": [-321, -142, -33, null], "600 K": [-411, -219, -67, null], "900 K": [-463, -268, -97, null]}, "seebeck_coefficient_by_axis_microvolt_per_K": {"a": {"300 K": [-370, -183, -54, null], "600 K": [-461, -266, -102, null], "900 K": [-514, -318, -141, null]}, "b": {"300 K": [-370, -183, -53, null], "600 K": [-460, -266, -101, null], "900 K": [-513, -317, -138, null]}, "c": {"300 K": [-370, -183, -54, null], "600 K": [-461, -267, -102, null], "900 K": [-515, -319, -141, null]}}, "conductivity_over_relaxation_time_1e18_per_ohm_m_s": {"300 K": [0.072, 0.71, 6.7, null], "600 K": [0.07, 0.69, 6.6, null], "900 K": [0.068, 0.67, 6.4, null]}, "conductivity_over_relaxation_time_by_axis_1e18_per_ohm_m_s": {"a": {"300 K": [0.072, 0.72, 6.8, null], "600 K": [0.07, 0.7, 6.7, null], "900 K": [0.068, 0.68, 6.5, null]}, "b": {"300 K": [0.071, 0.71, 6.6, null], "600 K": [0.069, 0.68, 6.5, null], "900 K": [0.066, 0.66, 6.3, null]}, "c": {"300 K": [0.072, 0.72, 6.8, null], "600 K": [0.07, 0.7, 6.7, null], "900 K": [0.068, 0.68, 6.5, null]}}, "fermi_level_above_the_conduction_band_bottom_eV": {"300 K": [-0.04, 0.03, 0.19, null], "600 K": [-0.15, -0.02, 0.18, null], "900 K": [-0.27, -0.08, 0.16, null]}, "conductivity_mass_in_electron_masses": {"300 K": [0.39, 0.39, 0.42, null], "600 K": [0.4, 0.41, 0.43, null], "900 K": [0.42, 0.42, 0.44, null]}, "seebeck_mass_in_electron_masses": {"300 K": [0.38, 0.38, 0.39, null], "600 K": [0.39, 0.39, 0.39, null], "900 K": [0.39, 0.39, 0.4, null]}, "highest_power_factor_over_relaxation_time_1e10_W_per_m_K2_s": {"300 K": 2.6, "600 K": 7.1, "900 K": 13}, "doping_at_that_power_factor_per_cm3": {"300 K": 2e+19, "600 K": 6e+19, "900 K": 1e+20}, "seebeck_coefficient_at_that_power_factor_microvolt_per_K": {"300 K": -130, "600 K": -134, "900 K": -138}, "gap_of_these_bands_eV": 4.98}, "structure": {"cell": {"a": 4.334, "b": 15.041, "c": 7.524}, "sites": [["Rb", "4c", 0, 0.3733, 0.25], ["Li", "4c", 0, 0.1083, 0.25], ["Br", "4a", 0, 0, 0], ["Br", "4c", 0, 0.6962, 0.25]], "relaxed_in": "r²SCAN+rVV10", "starting_structure": "a measured one from the Crystallography Open Database"}, "ground_state": {"method": "r²SCAN+rVV10", "program": "dft", "energy_above_hull_meV_per_atom": 1, "magnetic_order": "none"}, "notes_on_the_results": {"notes": ["The bands have a gap of 4.98 eV, against a gap of 5.07 eV without spin–orbit coupling. Without spin–orbit coupling the ground state has a narrower gap, of 4.97 eV, but these bands' own was kept.", "Within 0.3 eV of their bottom, the conduction bands have minima at Γ (one valley).", "A null Seebeck coefficient at one doping is where the Fermi level would lie over 0.5 eV beyond the gap, which wasn't calculated."]}, "run_times": {"this_property": ["r²SCAN single point, 2 runs (8 atoms): 7 s (48 k-points) and 9 s (160 k-points) on 4 vCPUs (AMD EPYC).", "r²SCAN single point with band energies, 2 runs (8 atoms, 48 k-points): 7 s (bands at 4 k-points) and 12 s (bands at 71 k-points) on 4 vCPUs (AMD EPYC).", "r²SCAN+SOC single point with band energies, 3 runs (8 atoms, 48 k-points): from 8 s (bands at 37 k-points) to 21 s (bands at 256 k-points) on 16 vCPUs (AMD EPYC), summing to 44 s.", "BoltzTraP2, band interpolation and Boltzmann transport (8 atoms, 11 bands, 384 irreducible k-points): 5 s on 4 vCPUs (Intel Xeon).", "BoltzTraP2, band interpolation and search for valleys (8 atoms, 11 bands, 384 irreducible k-points): 3 s on 4 vCPUs (Intel Xeon).", "Together these used 15 vCPU-minutes."]}}